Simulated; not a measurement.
{"material": "amorphous Zr₇₀La₁₆Si₁₄ oxide", "family": "amorphous high-κ oxides", "design": {"base": "Zr", "second": "La", "second_percent": 16, "third": "Si", "third_percent": 14, "fourth": null, "fourth_percent": 0, "nitrogen": 0}, "nominal_atomic_percent": {"La": 5.48, "O": 65.75, "Si": 4.79, "Zr": 23.97}, "method": "One cell of this glass, which learned potentials quenched from the melt and DFT then relaxed. One cell's values scatter about the glass's. Springs kept the hot anions from pairing. So fast a quench leaves more disorder than a real glass has, and the composition may really crystallise or unmix. VASP then calculated the cells in r²SCAN+rVV10 at one k-point, without spin. A cell counts as relaxed if no force is over 0.15 eV/Å. A learned potential proposes how the ions follow a strain or a field, and directions in which it slides are pinned. That can leave one cell's modulus a fifth too high. The moduli are Voigt's averages, an upper bound. Neighbours are counted within 1.32 times the cation's usual distance to its three nearest anions, and their means are over the cations. The mean bond length averages each kind of bond's median. The formation energy is from the elements' crystals and molecules, whose runs had their own cutoff and k-meshes, with no correction. The electrons' responses are plain r²SCAN's. The spectrum is of independent electrons on a finer mesh, with the empty bands raised by HSE06's shift. Tauc's line is fitted where α is 30,000 to 200,000 per cm, and no gap is given where it ends well below the cells' lowest transitions. The index is at 633 nm, from ε∞ in a finite field, with that spectrum's dispersion.", "check_against_measurements": {"summary": "Against measurements on dense films and bulk glasses of oxides and oxynitrides, this method's mean error, and its root-mean-square error in a change, were: density 1% low and 5% (45 cases); Young's modulus 18% low and 21% (29 cases); index 1% high and 3% (34 cases); dielectric constant κ 3% low and 37% (76 cases); Tauc gap 13% low and 23% (31 cases, and 1 with no value). Over amorphous materials of all sorts, they were 1% high and 2% for 50 bond lengths, and 1% high and 13% for 53 coordination numbers. No formation energy or thermal conductivity was compared.", "properties": {"density": {"bar": "met", "least_change_taken_as_resolved": "12%"}, "Young's modulus": {"bar": "missed, with an error in a change of 21% (23% among films), against a bar of 11% and 64% for predicting no change", "least_change_taken_as_resolved": "26%"}, "refractive index": {"bar": "missed, with an error in a change of 4.1% among films, against a bar of 3.5% and 19% for predicting no change", "least_change_taken_as_resolved": "7%"}, "dielectric constant κ": {"bar": "missed, with an error in a change of 37% (45% among films), against a bar of 15% and 90% for predicting no change", "least_change_taken_as_resolved": "57%"}, "Tauc gap": {"bar": "missed, with an error in a change of 23%, against a bar of 9% and 39% for predicting no change", "least_change_taken_as_resolved": "26%"}, "mean bond length": {"bar": "missed, with an error in a change of 2.7% among films, against a bar of 2% and 22% for predicting no change", "least_change_taken_as_resolved": "4%"}, "mean coordination number": {"bar": "missed, with an error in a change of 13% (15% among films), against a bar of 10% and 69% for predicting no change", "least_change_taken_as_resolved": "17%"}}}, "known_limit": "In the comparison with measurements, five of nine films with much La or Zr had a calculated κ of 1.6 to 1.8 times the measured one, though two of LaLuO₃ had a third too little. So a rise in κ that comes from adding either may not be real.", "atoms_in_the_cell": {"La": 6, "O": 67, "Si": 5, "Zr": 24}, "density_g_per_cm3": 5.278, "youngs_modulus_gpa": 112.196, "mean_coordination": 6.171, "mean_bond_length_angstrom": 2.156, "formation_energy_ev_per_atom": -3.585, "static_dielectric_constant": 20.481, "refractive_index": 2.078, "tauc_gap_ev": 5.168, "bulk_modulus_gpa": 95.36, "shear_modulus_gpa": 43.023, "electronic_dielectric_constant": 4.182, "hse06_gap_between_levels_at_gamma_ev": 4.965, "failures": [], "structure_from_the_learned_potential": {"cubic_cell_side_angstrom": 11.034, "positions_angstrom": {"La": [[4.114, 0.958, 9.09], [5.609, 4.625, 2.733], [3.4, 9.739, 5.235], [6.348, 8.821, 7.934], [2.204, 7.494, 7.985], [9.759, 9.178, 8.969]], "O": [[4.559, 3.244, 8.899], [6.942, 8.769, 4.537], [1.63, 1.823, 0.164], [8.654, 7.083, 9.205], [8.979, 9.323, 2.347], [10.17, 2.471, 10.9], [3.086, 6.057, 6.264], [7.059, 8.353, 0.015], [1.644, 2.37, 2.725], [10.431, 3.079, 8.075], [6.076, 5.693, 9.853], [6.706, 10.964, 1.022], [1.553, 4.29, 0.375], [4.638, 7.466, 1.21], [4.54, 8.106, 3.777], [10.074, 9.636, 4.944], [4.702, 8.077, 9.586], [1.771, 0.065, 4.238], [8.786, 0.414, 8.699], [4.586, 10.16, 2.061], [7.216, 2.746, 2.182], [6.027, 10.595, 9.592], [6.675, 1.942, 7.699], [2.654, 10.064, 7.48], [4.42, 1.645, 0.512], [0.324, 10.511, 1.385], [7.236, 2.496, 10.457], [3.376, 10.101, 10.706], [5.29, 10.676, 6.776], [1.855, 3.745, 7.931], [1.461, 1.7, 5.973], [9.808, 2.999, 2.272], [1.27, 7.756, 5.434], [10.012, 2.312, 5.564], [8.815, 4.552, 4.064], [5.774, 4.853, 7.103], [5.08, 7.972, 6.226], [4.261, 2.475, 6.128], [2.33, 3.956, 5.155], [9.227, 10.441, 11.031], [4.221, 2.725, 2.924], [10.686, 8.249, 0.476], [0.002, 5.185, 5.313], [8.332, 4.62, 9.861], [6.234, 6.178, 4.555], [3.245, 6.085, 3.066], [4.447, 0.623, 4.342], [6.972, 0.672, 3.716], [1.683, 1.177, 8.763], [8.772, 6.176, 6.538], [8.132, 0.627, 5.808], [2.029, 7.222, 10.765], [2.354, 8.452, 2.235], [8.624, 8.808, 7.023], [3.361, 5.688, 8.782], [9.582, 7.04, 4.127], [6.926, 3.101, 4.998], [10.913, 7.185, 7.767], [0.062, 10.696, 7.173], [0.335, 5.593, 2.843], [1.006, 9.656, 9.382], [4.207, 4.653, 0.817], [9.528, 5.643, 0.803], [0.064, 5.178, 9.684], [8.184, 3.938, 7.467], [7.141, 5.179, 1.281], [9.822, 0.734, 3.425]], "Si": [[9.985, 9.579, 1.149], [3.659, 7.562, 2.496], [5.77, 7.706, 4.798], [1.349, 10.756, 8.176], [10.113, 5.545, 3.911]], "Zr": [[5.962, 1.215, 5.78], [8.521, 3.665, 0.759], [0.143, 1.614, 1.58], [10.061, 7.79, 5.942], [5.391, 0.875, 2.28], [8.724, 1.837, 7.328], [0.757, 3.103, 9.719], [5.318, 9.402, 0.291], [0.597, 3.416, 6.372], [0.441, 5.96, 0.591], [7.372, 4.935, 5.812], [9.527, 5.471, 8.397], [1.914, 6.0, 4.643], [3.728, 4.286, 7.164], [8.494, 2.355, 3.772], [3.07, 2.989, 1.164], [7.722, 6.514, 10.918], [6.518, 3.839, 8.862], [4.214, 6.243, 10.441], [8.315, 10.113, 4.033], [2.881, 2.001, 4.461], [0.016, 0.375, 5.138], [1.799, 9.191, 0.363], [7.61, 0.557, 10.382]]}}, "structure_relaxed_by_dft": {"cubic_cell_side_angstrom": 11.004, "positions_angstrom": {"La": [[4.154, 0.924, 8.985], [5.598, 4.602, 2.727], [3.349, 9.706, 5.176], [6.383, 8.889, 7.869], [2.247, 7.505, 7.922], [9.738, 9.155, 8.999]], "O": [[4.539, 3.234, 8.89], [6.911, 8.733, 4.6], [1.612, 1.789, 0.16], [8.643, 7.073, 9.177], [8.96, 9.251, 2.366], [10.124, 2.424, 10.853], [3.108, 6.015, 6.21], [7.132, 8.384, 0.008], [1.628, 2.337, 2.695], [10.401, 2.977, 8.054], [6.071, 5.666, 9.846], [6.706, 10.893, 1.082], [1.551, 4.267, 0.368], [4.673, 7.423, 1.218], [4.522, 8.069, 3.783], [10.054, 9.615, 4.937], [4.744, 8.05, 9.563], [1.739, 0.067, 4.227], [8.61, 0.287, 8.679], [4.531, 10.112, 2.037], [7.2, 2.698, 2.131], [6.028, 10.581, 9.608], [6.649, 1.963, 7.642], [2.564, 10.053, 7.395], [4.418, 1.611, 0.514], [0.385, 10.436, 1.479], [7.219, 2.492, 10.407], [3.39, 10.051, 10.631], [5.224, 10.698, 6.797], [1.815, 3.773, 7.887], [1.437, 1.702, 5.961], [9.795, 2.997, 2.261], [1.314, 7.766, 5.411], [9.952, 2.314, 5.528], [8.788, 4.54, 4.049], [5.766, 4.834, 7.1], [5.024, 7.965, 6.255], [4.219, 2.475, 6.106], [2.249, 3.942, 5.083], [9.3, 10.512, 0.088], [4.2, 2.722, 2.911], [10.673, 8.237, 0.457], [10.983, 5.237, 5.312], [8.328, 4.617, 9.829], [6.194, 6.144, 4.573], [3.274, 6.024, 3.044], [4.419, 0.619, 4.32], [6.939, 0.662, 3.721], [1.718, 1.22, 8.722], [8.714, 6.197, 6.528], [8.103, 0.595, 5.801], [2.059, 7.215, 10.732], [2.348, 8.386, 2.239], [8.642, 8.801, 7.011], [3.349, 5.68, 8.747], [9.538, 7.05, 4.093], [6.852, 3.105, 4.926], [10.909, 7.193, 7.751], [10.975, 10.78, 7.207], [0.341, 5.586, 2.827], [0.994, 9.691, 9.376], [4.209, 4.616, 0.793], [9.513, 5.651, 0.791], [0.074, 5.157, 9.64], [8.197, 3.91, 7.439], [7.137, 5.16, 1.288], [9.768, 0.72, 3.405]], "Si": [[9.998, 9.544, 1.202], [3.668, 7.514, 2.488], [5.728, 7.668, 4.833], [1.31, 10.779, 8.152], [10.074, 5.554, 3.886]], "Zr": [[5.932, 1.232, 5.741], [8.508, 3.661, 0.747], [0.121, 1.572, 1.555], [10.044, 7.771, 5.922], [5.349, 0.858, 2.278], [8.708, 1.767, 7.344], [0.762, 3.074, 9.674], [5.33, 9.359, 0.277], [0.561, 3.417, 6.335], [0.462, 5.951, 0.57], [7.357, 4.898, 5.806], [9.513, 5.474, 8.364], [1.917, 5.985, 4.606], [3.716, 4.267, 7.165], [8.465, 2.354, 3.741], [3.061, 2.963, 1.146], [7.711, 6.51, 10.893], [6.514, 3.827, 8.846], [4.204, 6.215, 10.411], [8.276, 10.074, 4.033], [2.839, 1.998, 4.431], [10.988, 0.391, 5.128], [1.821, 9.187, 0.374], [7.622, 0.554, 10.451]]}}, "run_times": ["melt and quench on the learned potential PET-MAD-S 1.6 (with VASP's single points, to correct its pressure), 6 runs (97 to 102 atoms): 3,430 to 7,962 s each on 4 vCPUs (AMD EPYC, Intel Xeon).", "r²SCAN+rVV10 relaxation in VASP, 6 runs (97 to 102 atoms): 520 to 1,988 s each on 16 vCPUs (AMD EPYC).", "r²SCAN response to a field in VASP, 4 runs (97 to 102 atoms): 1,575 to 3,251 s each on 16 vCPUs (AMD EPYC, Intel Xeon).", "r²SCAN+rVV10 force constants in VASP, 4 runs (97 to 102 atoms): 461 to 639 s each on 16 vCPUs (AMD EPYC, Intel Xeon).", "r²SCAN+rVV10 elastic constants in VASP, 6 runs (97 to 102 atoms): 1,227 to 1,945 s each on 16 vCPUs (AMD EPYC, Intel Xeon).", "HSE06 levels in VASP, 4 runs (97 to 102 atoms): 231 to 434 s each on 16 vCPUs (AMD EPYC, Intel Xeon).", "r²SCAN optical spectrum in VASP, 4 runs (97 to 102 atoms): 637 to 1,715 s each on 16 vCPUs (AMD EPYC, Intel Xeon).", "r²SCAN response to a field in VASP (again, by damped steps, as the Born charges had missed their sum rule) (102 atoms): 1,897 s on 16 vCPUs (Intel Xeon)."]}